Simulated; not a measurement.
{"formula": "Ba3Ga4Ge2", "space_group": "C2/m", "property": "Bader charges", "method": {"name": "r²SCAN, with Bader's analysis of the density", "program": "our DFT code", "known_error": "In our tests on over 100 crystals, our DFT code's and VASP's mean charges of an element differed by 0.01 e in the median, and by about 0.3 e at most, in perchlorates, where our DFT code's match a calculation with all the electrons."}, "notes": ["Sites are numbered by element in the order of the structure's list, and are given only where an element's atoms differ by 0.05 e or more.", "A Bader charge is not an oxidation state: in a salt it's usually smaller, and in an alloy it also counts how the atoms share the space.", "Our own script averages the atoms' charges, and gives any maximum of the density on a bond between two like atoms of a non-metal or metalloid to those atoms.", "Electrons between the atoms, as in an electride, count as an atom's unless the density has a maximum there."], "values": {"mean_charges_e": {"Ba": 1.22, "Ga": -0.43, "Ge": -0.97}, "charges_of_unlike_sites_e": {"Ga1": -0.37, "Ga2": -0.49}, "mean_basin_volumes_Å3": {"Ba": 29.3, "Ga": 26.0, "Ge": 30.7}}, "structure": {"cell": {"a": 12.732, "b": 4.365, "c": 9.119, "beta": 92.16}, "sites": [["Ba", "2a", 0, 0, 0], ["Ba", "4i", 0.3296, 0, 0.3346], ["Ga", "4i", 0.0498, 0, 0.3865], ["Ga", "4i", 0.2722, 0, 0.9448], ["Ge", "4i", 0.387, 0, 0.7224]], "relaxed_in": "r²SCAN", "starting_structure": "a calculated one from the Alexandria database"}, "ground_state": {"method": "r²SCAN", "program": "our DFT code", "energy_above_hull_meV_per_atom": 0, "magnetic_order": "none"}, "run_times": {"this_property": ["Our DFT code, r²SCAN single point with Bader charges (9 atoms, 384 k-points): 16 s on 16 vCPUs (AMD EPYC)."]}}